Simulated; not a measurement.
{"formula": "CaSb2S4", "space_group": "C2", "property": "band gap", "method": {"name": "HSE06, without phonons or spin–orbit coupling, but for the values that name the coupling", "program": "dft", "known_error": "In our tests on 150 semiconductors to which it gave 1 to 4 eV, HSE06 missed the measured gap by 0.3 eV on average, and was up to about 1 eV too narrow in ionic ones."}, "notes": ["The change that spin–orbit coupling makes to the gap is from HSE06 made self-consistent with it.", "Coordinates of k are in the reciprocal axes of the conventional cell."], "structure": {"cell": {"a": 12.26, "b": 9.383, "c": 8.591, "beta": 134.21}, "sites": [["Ca", "2a", 0, 0, 0], ["Ca", "2b", 0, 0.1527, 0.5], ["Sb", "4c", 0.0034, 0.4958, 0.7312], ["Sb", "4c", 0.2135, 0.8089, 0.6983], ["S", "4c", 0.0356, 0.8762, 0.7305], ["S", "4c", 0.0602, 0.2479, 0.8652], ["S", "4c", 0.1932, 0.4167, 0.6494], ["S", "4c", 0.193, 0.5497, 0.2411]], "relaxed_in": "r²SCAN+rVV10", "starting_structure": "a calculated one from the Alexandria database"}, "values": {"band_gap_eV": 2.14, "gap_type": "direct", "valence_top_at": "zone-boundary point k = (0.5, 0.5, −0.5)", "conduction_bottom_at": "zone-boundary point k = (0.5, 0.5, −0.5)", "least_direct_gap_eV": 2.14, "band_gap_with_spin_orbit_eV": 2.11, "least_direct_gap_with_spin_orbit_eV": 2.11}, "ground_state": {"method": "r²SCAN+rVV10", "program": "dft", "energy_above_hull_meV_per_atom": 69, "band_gap_eV": 1.69, "band_gap_with_spin_orbit_eV": 1.66, "magnetic_order": "none"}, "notes_on_the_results": {"notes": ["The remaining notes are on the crystal's structure and ground state.", "The crystal's relaxation began in space group P1 with 14 atoms in the primitive cell, and ended within 0.03 Å of the higher symmetry of space group C2."]}, "run_times": {"this_property": ["HSE06 single point with band energies, 2 runs (14 atoms): 19 s (18 k-points, bands at 2 k-points) and 34 s (3×3×3 k-mesh, bands at 9 k-points) on 16 vCPUs (AMD EPYC).", "HSE06+SOC single point with band energies (14 atoms, 18 k-points, bands at 2 k-points): 79 s on 32 vCPUs (AMD EPYC).", "Together these used 56 vCPU-minutes."]}}